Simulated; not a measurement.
{"formula": "Na6ZnSn2", "space_group": "C2/m", "property": "effective masses", "method": {"name": "r²SCAN without spin–orbit coupling or phonons, as the bare bands' conductivity masses, averaged over each edge's carriers at 300 K", "program": "The DFT code and BoltzTraP2 26.3.1", "known_error": "Our tests don't cover masses that fail their checks, or that are from a gap under 0.1 eV."}, "notes": ["Carrier masses, by BoltzTraP2 on the DFT code's bands in r²SCAN without spin–orbit coupling, whose gap is 0.09 eV. They are averaged over the carriers in all of a band edge's valleys at 300 K, with one relaxation time. Below, k is in the reciprocal axes of the conventional cell. The figures in these notes are only a guide, and aren't given as values."], "caution": "Some of these results are doubtful; see the notes after them.", "values": {"electron_mass_mₑ": null, "hole_mass_mₑ": null}, "structure": {"cell": {"a": 10.017, "b": 5.459, "c": 9.329, "beta": 98.34}, "sites": [["Na", "4i", 0.1743, 0, 0.5916], ["Na", "4i", 0.2929, 0, 0.9305], ["Na", "4i", 0.4701, 0, 0.2729], ["Zn", "2a", 0, 0, 0], ["Sn", "4i", 0.145, 0, 0.2496]], "relaxed_in": "r²SCAN", "starting_structure": "a measured one from the Crystallography Open Database"}, "ground_state": {"method": "r²SCAN", "program": "dft", "energy_above_hull_meV_per_atom": 0, "magnetic_order": "none"}, "notes_on_the_results": {"notes": ["Electrons, whose edge lies at a point near k = (0, 0.58, 0): 0.18 mₑ at 17° from the normal to the ab plane, 0.41 along b and 0.78 at 17° from a, with a harmonic mean of 0.32. Their density-of-states mass, with all bands and valleys, is 0.70 mₑ. At the edge's own wavevector, the next band lies 2.06 eV higher. Among the states within 0.1 eV of the edge, that vertical distance falls to about 0.58 eV.", "Holes, whose edge lies at the zone-boundary point k = (0, 0, 0.5): 0.19 mₑ along b, 0.65 along [101] and 6.36 at 3° from [10−1], with a harmonic mean of 0.43. Their density-of-states mass, with all bands and valleys, is 1.11 mₑ. At the edge's own wavevector, the next band lies 0.49 eV lower. Among the states within 0.1 eV of the edge, that vertical distance falls to about 0.29 eV.", "With a gap under 0.1 eV the masses are unsure, since a slight error in the levels could close it, or change a light mass greatly.", "The remaining notes are on the crystal's structure and ground state.", "In r²SCAN, a gap as narrow as this crystal's is often half the real one, or less."]}, "run_times": {"this_property": ["r²SCAN single point with band energies, 5 runs (9 atoms, 96 k-points): from 10 s (bands at 69 k-points) to 17 s (bands at 258 k-points) on 16 vCPUs (AMD EPYC), summing to 68 s.", "r²SCAN single point with band energies, 2 runs (9 atoms, 96 k-points): 11 s (bands at 1 k-point) and 13 s (bands at 37 k-points) on 4 vCPUs (AMD EPYC).", "BoltzTraP2, band interpolation and Boltzmann transport (9 atoms, 3 bands, 606 irreducible k-points): 28 s on 4 vCPUs (AMD EPYC).", "Together these used 22 vCPU-minutes."]}}